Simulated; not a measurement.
{"formula": "DyCoSn2", "space_group": "P-1", "property": "phonon spectrum", "method": {"name": "harmonic phonons by finite displacements in r²SCAN", "program": "Our DFT code for the forces and phonopy 4.13 for the interpolation, with our own scripts for the force constants and sums", "known_error": "In our tests on crystals that r²SCAN makes magnetic metals, the highest optical frequency at Γ, without any longitudinal shift, was typically 4% from the measured one and at worst 19% (12 crystals), but it gave a stable ferromagnet (hcp Co) a large imaginary mode in two programs."}, "notes": ["The force constants are from frozen waves at 12 distinct wavevectors, on a superlattice that is at least 12 Å across. The softest waves were calculated again with more k-points.", "The electrons are smeared by 0.15 eV, which weakens any anomaly that comes from the Fermi surface.", "The sums over the modes are given whether or not the crystal survives to each temperature, and leave out anharmonicity, thermal expansion, the electrons' part and the spins' part.", "The sums also lack the part of the 4f electrons that are held in the core.", "The k-points can move a metal's low modes far: in our tests a denser mesh raised one by half in one metal, and made a large imaginary one real in another.", "The spectrum is that of this magnetic state, and weak moments that the real metal lacks could hide an instability.", "An instability that the Fermi surface causes between the calculated wavevectors could be missed, as could a weak one to a uniform strain.", "The Debye temperature is that of a Debye spectrum with the same mean frequency, and can lie far from the usual one, which rests on the sound waves.", "The dispersion's lines are in the reciprocal axes of the conventional cell, and run from Γ up to the wave that doubles the primitive cell. A point with * is interpolated, which is least sure for the lowest branches, and can make a real mode imaginary.", "Wavevectors q are in the reciprocal axes of the conventional cell.", "Our tests of these vibrations against measurement had no crystal with a partly filled 4f shell in the core.", "The values leave out spin–orbit coupling.", "The remaining notes are on the crystal's structure and ground state.", "Dy is calculated as trivalent, with its 4f electrons held in the core, so their moment and levels are left out. Its PAW file is pslibrary's, regenerated with an added f projector that was set by agreement with VASP.", "r²SCAN puts the magnetic metals Cr, Fe and Co too low in energy beside many of their compounds, so one that has been made can seem unstable, most of all where that element is among its competing phases.", "The ground state's values with spin–orbit coupling are our DFT code's without it, plus the changes that VASP finds in r²SCAN, since our DFT code can't add it with our PAW files that hold 4f electrons in the core."], "caution": "Some of these results are doubtful; see the notes after them.", "values": {"has_imaginary_modes": null, "highest_frequency_cm-1": 261, "optical_frequencies_at_gamma_cm-1": [56, 67, 68, 68, 86, 90, 92, 107, 114, 115, 119, 136, 141, 142, 144, 172, 180, 210, 215, 249, 261], "frequencies_at_zone_boundary_cm-1": {"q = (0, 0, 1/2)": [9, 32, 44, 44, 67, 72, 78, 84, 84, 88, 88, 117, 120, 121, 132, 135, 142, 156, 173, 181, 210, 214, 248, 260], "q = (1/2, 1/2, 0)": [42, 43, 70, 72, 72, 73, 89, 89, 106, 109, 112, 114, 117, 119, 134, 138, 177, 180, 184, 189, 190, 194, 251, 254], "q = (1/2, 1/2, 1/2)": [50, 51, 55, 56, 70, 70, 91, 91, 104, 107, 117, 118, 120, 122, 141, 144, 174, 177, 180, 186, 191, 194, 251, 255], "q = (0, 1/2, 0)": [52, 63, 69, 70, 72, 74, 81, 89, 92, 102, 104, 115, 118, 129, 134, 140, 165, 166, 195, 197, 201, 203, 246, 250], "q = (0, 1/2, 1/2)": [55, 63, 69, 70, 71, 71, 76, 84, 92, 101, 104, 108, 115, 130, 144, 157, 159, 162, 193, 196, 201, 203, 244, 250], "q = (1/2, 0, 0)": [55, 58, 68, 68, 73, 74, 84, 84, 101, 102, 103, 104, 120, 122, 138, 140, 167, 167, 196, 197, 199, 200, 247, 250], "q = (1/2, 0, 1/2)": [56, 58, 67, 68, 72, 73, 76, 77, 97, 98, 103, 104, 121, 124, 152, 152, 162, 162, 197, 197, 198, 199, 248, 249]}, "dispersion_cm-1": {"(ζ, 0, 0)": {"ζ = 0": [0, 0, 0, 56, 67, 68, 68, 86, 90, 92, 107, 114, 115, 119, 136, 141, 142, 144, 172, 180, 210, 215, 249, 261], "ζ = 1/8*": [19, 22, 36, 55, 66, 71, 75, 86, 89, 91, 106, 109, 117, 126, 133, 141, 144, 146, 174, 183, 209, 212, 249, 259], "ζ = 1/4*": [37, 42, 54, 66, 67, 75, 81, 86, 88, 92, 104, 110, 114, 128, 134, 141, 146, 159, 180, 189, 205, 207, 249, 255], "ζ = 3/8*": [50, 57, 58, 71, 72, 76, 77, 94, 95, 96, 106, 108, 110, 129, 135, 141, 156, 170, 189, 196, 199, 203, 248, 251], "ζ = 1/2": [55, 58, 68, 68, 73, 74, 84, 84, 101, 102, 103, 104, 120, 122, 138, 140, 167, 167, 196, 197, 199, 200, 247, 250]}, "(0, ζ, 0)": {"ζ = 0": [0, 0, 0, 56, 67, 68, 68, 86, 90, 92, 107, 114, 115, 119, 136, 141, 142, 144, 172, 180, 210, 215, 249, 261], "ζ = 1/8*": [10, 21, 35, 58, 65, 72, 73, 88, 89, 92, 106, 114, 114, 126, 135, 141, 143, 145, 177, 182, 207, 214, 249, 259], "ζ = 1/4*": [27, 40, 60, 65, 67, 76, 81, 90, 90, 91, 104, 114, 120, 129, 132, 141, 145, 157, 185, 188, 201, 212, 248, 255], "ζ = 3/8*": [44, 55, 69, 71, 73, 74, 79, 91, 95, 96, 106, 110, 123, 130, 131, 141, 154, 169, 193, 194, 196, 208, 247, 251], "ζ = 1/2": [52, 63, 69, 70, 72, 74, 81, 89, 92, 102, 104, 115, 118, 129, 134, 140, 165, 166, 195, 197, 201, 203, 246, 250]}, "(0, 0, ζ)": {"ζ = 0": [0, 0, 0, 56, 67, 68, 68, 86, 90, 92, 107, 114, 115, 119, 136, 141, 142, 144, 172, 180, 210, 215, 249, 261], "ζ = 1/8*": [5, 10, 19, 53, 61, 70, 73, 84, 91, 92, 102, 115, 117, 121, 134, 137, 142, 149, 172, 180, 210, 215, 249, 261], "ζ = 1/4*": [8, 19, 37, 49, 55, 73, 78, 82, 89, 91, 96, 116, 118, 125, 130, 135, 142, 153, 172, 181, 210, 215, 248, 261], "ζ = 3/8*": [9, 28, 44, 48, 56, 75, 80, 82, 87, 88, 91, 117, 119, 122, 133, 134, 142, 155, 172, 181, 210, 215, 248, 260], "ζ = 1/2": [9, 32, 44, 44, 67, 72, 78, 84, 84, 88, 88, 117, 120, 121, 132, 135, 142, 156, 173, 181, 210, 214, 248, 260]}}, "density_of_states": {"bin_width_cm-1": 20, "percent_of_modes": [0, 2, 9, 15, 14, 10, 13, 7, 5, 11, 4, 0, 8, 0]}, "mean_frequency_cm-1": 128, "mean_frequency_by_element_cm-1": {"Dy": 84, "Co": 177, "Sn": 125}, "debye_temperature_of_the_mean_frequency_K": 245, "widest_gap_cm-1": 29, "branch_groups": [{"branches": 22, "range_cm-1": [0, 215], "kinetic_energy_percent": {"Sn": 52, "Dy": 27, "Co": 20}}, {"branches": 2, "range_cm-1": [244, 261], "kinetic_energy_percent": {"Co": 75, "Sn": 25}}], "zero_point_energy_meV_per_atom": 23.8, "vibrational_free_energy_meV_per_atom": {"50 K": 23, "100 K": 17, "200 K": -8, "298 K": -45, "600 K": -201, "1000 K": -468}, "vibrational_entropy_J_per_K_mol_atoms": {"50 K": 6.1, "100 K": 16.4, "200 K": 31.1, "298 K": 40.5, "600 K": 57.6, "1000 K": 70.2}, "isochoric_heat_capacity_J_per_K_mol_atoms": {"50 K": 10.7, "100 K": 18.7, "200 K": 23.0, "298 K": 24.0, "600 K": 24.7, "1000 K": 24.9}, "isochoric_specific_heat_at_298_K_J_per_g_K": 0.209, "mean_on_site_force_constant_N_per_m": {"Dy": 76, "Co": 121, "Sn": 130}, "rms_displacement_along_one_axis_at_298_K_Å": null, "rms_displacement_along_one_axis_at_0_K_Å": null, "rms_displacement_by_axis_at_298_K_Å": null}, "structure": {"cell": {"a": 4.321, "b": 4.355, "c": 9.369, "alpha": 96.03, "beta": 90.09, "gamma": 90.33}, "sites": [["Dy", "2i", 0.2487, 0.2025, 0.242], ["Co", "2i", 0.2503, 0.2924, 0.655], ["Sn", "2i", 0.2502, 0.7537, 0.5001], ["Sn", "2i", 0.2505, 0.3233, 0.9194]], "relaxed_in": "r²SCAN", "starting_structure": "a calculated one from the Materials Project"}, "ground_state": {"method": "r²SCAN", "program": "our DFT code", "energy_above_hull_meV_per_atom": 92, "magnetic_order_without_4f_moments": "antiferromagnetic"}, "notes_on_the_results": {"notes": ["The zone's boundary is listed only where a wave doubles the cell. The softest mode there has 47% of its kinetic energy on Sn, 38% on Dy and 16% on Co, and moves the atoms mostly along b.", "A mode at Γ or on the zone's boundary is too soft, beside the calculation's noise, to be sure of its frequency or that it's real, so the displacements are unsettled and may be far off, and the sums at 50 to 200 K are less sure than the rest.", "The forces are those of its calculated antiferromagnetic order at 0 K.", "The remaining notes are on the crystal's structure and ground state.", "The crystal's structure is within 0.1 Å of space group P2_1/m.", "The crystal's relaxation began in space group Cmcm with 8 atoms in the primitive cell, and didn't keep that symmetry.", "Another structure of this formula, one from Alexandria in space group Cmcm, lies 19 meV per atom below the crystal.", "Only some starts reach its moments, and DFT often gives such a metal moments that the real one lacks, so this one's may not be real."]}, "run_times": {"this_property": ["Our DFT code, r²SCAN single point, 170 runs (spin-polarised): from 97 s (16 atoms, 320 k-points) to 32 min (32 atoms, 360 k-points) on 16 vCPUs, summing to 33 h.", "phonopy, phonon spectrum and thermal properties from given force constants (8 atoms): 2 s on 4 vCPUs (AMD EPYC).", "phonopy, phonon density of states from given force constants (8 atoms): 2 s on 4 vCPUs (AMD EPYC).", "phonopy, phonon dispersion from given force constants (8 atoms): 2 s on 4 vCPUs (AMD EPYC).", "Together these used 523 vCPU-hours."]}}